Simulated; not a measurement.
{"formula": "CeMn3Cr4O12", "space_group": "Im-3", "property": "electric field gradients and quadrupole couplings", "method": {"name": "r²SCAN+U (U = 1 eV on Ce, 1.7 eV on Mn and 1 eV on Cr)", "program": "dft", "known_error": "In our tests on 74 crystals, none a known magnet or with a U, 83 quadrupole couplings lay typically 10% from the measured ones, but small ones can be far off, and in four salts with nearly degenerate d orbitals Fe's Mössbauer splittings were mostly 1.6 to 3 times too large."}, "notes": ["The gradients are for atoms at rest. Vzz is the tensor's principal value of largest size. A coupling is the size of eQVzz/h, for the isotope's tabulated quadrupole moment Q (Stone, IAEA, INDC(NDS)-0833, 2021).", "Spin–orbit coupling is left out, which can move the gradients at and beside Ce. In our tests it moved some heavy elements' by next to nothing, and Bi's in Bi₂Se₃ by over half.", "The gradients are those of the magnetic state, whose order, uneven filling of the orbitals or slight distortion can give a site a gradient or an asymmetry that the structure's symmetry forbids. Where it makes a site's atoms differ, the largest is given. An NQR line leaves out the hyperfine field of that order, which would split it.", "The remaining notes are on the crystal's structure and ground state.", "In our tests on oxides, the gap in r²SCAN with a U missed measured ones by 0.5 eV on average, and was about as often too wide as too narrow.", "r²SCAN+U can choose the wrong magnetic order, or give one to a crystal that really has none."], "caution": "The crystal's structure or ground state is in some doubt; see the notes after the results.", "structure": {"cell": {"a": 7.411}, "sites": [["Ce", "2a", 0, 0, 0], ["Mn", "6b", 0, 0.5, 0.5], ["Cr", "8c", 0.25, 0.25, 0.25], ["O", "24g", 0, 0.1762, 0.3083]], "relaxed_in": "r²SCAN+U (U = 1 eV on Ce, 1.7 eV on Mn and 1 eV on Cr)", "starting_structure": "a calculated one from the Open Quantum Materials Database"}, "values": {"sites": {"Ce": {"Vzz_1e21_V_per_m2": 0.0}, "Mn": {"Vzz_1e21_V_per_m2": 9.67, "asymmetry": 0.3, "Vzz_axis": "along ⟨100⟩", "isotope": "55Mn", "quadrupole_coupling_size_MHz": 77.1, "highest_NQR_line_MHz": 22.8}, "Cr": {"Vzz_1e21_V_per_m2": -0.76, "asymmetry": 0.0, "isotope": "53Cr", "quadrupole_coupling_size_MHz": 2.77, "highest_NQR_line_MHz": 1.38}, "O": {"Vzz_1e21_V_per_m2": -5.88, "asymmetry": 0.03, "isotope": "17O", "quadrupole_coupling_size_MHz": 3.64, "highest_NQR_line_MHz": 1.09}}}, "ground_state": {"method": "r²SCAN+U", "program": "dft", "energy_above_hull_meV_per_atom": 13, "magnetic_order": "ferrimagnetic"}, "notes_on_the_results": {"notes": ["By Löwdin's projections, Mn's d orbitals hold 5.03 electrons, and dxy + dx²−y² − (dxz + dyz)/2 − dz² is −0.24, with z along the axis of Vzz. These counts move charge from anions to cations, so they compare only between sites with like neighbours, and to about 0.03 electron. A positive imbalance makes Vzz more positive, but uneven p orbitals, which aren't counted, often outweigh it.", "The remaining notes are on the crystal's structure and ground state.", "The electrons with a U may settle in several states, and this is the lowest that a search found in this cell."]}, "run_times": {"this_property": ["r²SCAN+U single point with electric field gradients (20 atoms, 8×8×8 k-mesh, spin-polarised): 33 s on 16 vCPUs (AMD EPYC).", "r²SCAN+U single point (20 atoms, 8×8×8 k-mesh, spin-polarised): 40 s on 16 vCPUs (AMD EPYC).", "Together these used 19 vCPU-minutes."]}}